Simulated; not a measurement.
{"formula": "BiFeO3", "space_group": "R3c", "property": "electronic permittivity and Born charges", "method": {"name": "HSE06 perturbation theory, with the ions held, on the structure from r²SCAN+U (U = 2.5 eV on Fe), in its magnetic order", "program": "dft", "known_error": "In our tests of HSE06 on 15 magnetic insulators, beside four in which it gave no value or didn't finish, the electronic permittivity was typically 6% from the measured one, and no crystal's mean error was much over 10%, except in two compounds of Eu, whose values were 20 and 51% too high."}, "notes": ["The indices and the reflectance, at normal incidence, hold well below the gap and above the vibrations, and the polarisability is by Clausius and Mossotti's relation. A single permittivity is a mean over directions, and the single index and the reflectance follow from the mean electronic permittivity. The principal indices are listed lowest first, and the birefringence is their spread.", "Tensors have x along a and y in the plane of a and b, and a Born tensor is that of the atom at its site's listed position, with a row for each direction of the field.", "The structure's stability wasn't tested in HSE06.", "The values leave out spin–orbit coupling.", "The remaining notes are on the crystal's structure and ground state.", "In our tests on oxides, the gap in r²SCAN with a U missed measured ones by 0.5 eV on average, and was about as often too wide as too narrow.", "r²SCAN+U can choose the wrong magnetic order, or give one to a crystal that really has none."], "values": {"electronic_permittivity": 6.31, "refractive_index": 2.51, "principal_refractive_indices": [2.429, 2.552, 2.552], "birefringence": 0.123, "reflectance_below_the_gap": 0.185, "electronic_polarisability_Å3_per_formula_unit": 9.56, "electronic_permittivity_tensor": [[6.51, 0, 0], [0, 6.51, 0], [0, 0, 5.9]], "born_charges_e": [{"site": "Bi", "mean": 4.71, "tensor": [[4.87, -0.16, 0], [0.16, 4.87, 0], [0, 0, 4.37]]}, {"site": "Fe", "mean": 4.04, "tensor": [[4.23, -0.04, 0], [0.04, 4.23, 0], [0, 0, 3.66]]}, {"site": "O", "mean": -2.92, "tensor": [[-2.6, -0.21, 0.61], [-0.01, -3.47, -0.12], [0.64, -0.25, -2.68]]}]}, "measured": ["The measured refractive index is 2.836, for light of 800 nm polarised in the basal plane, by spectroscopic ellipsometry, on a film (Kumar et al., arXiv:0801.1626, 2008).", "The measured birefringence is about 0.34, optically negative, for light of 550 nm, at 24 °C, from an oblique cut's birefringence, on a single-domain crystal (Rivera and Schmid, Ferroelectrics, 1997).", "An index that is measured with visible or near-infrared light lies above its long-wavelength limit, and the more so the nearer the light is to the gap.", "Measured on BiFeO3 (R3c): refractive index 2.91 (at 1550 nm, 298 K, polycrystalline film, graded-index model, spectroscopic ellipsometry).", "Measured on BiFeO3 (R3c): refractive index 2.6 (film, at 635 nm, transmission).", "Measured on BiFeO3 (rhombohedral perovskite, R3c): refractive index 2.6 (at 445 nm, 298 K, approximate peak value, sol-gel film on Si, trace Bi2Fe4O9, spectroscopic ellipsometry)."], "structure": {"cell": {"a": 5.586, "c": 13.906}, "sites": [["Bi", "6a", 0, 0, 0], ["Fe", "6a", 0, 0, 0.2207], ["O", "18b", 0.1094, 0.352, 0.2854]], "relaxed_in": "r²SCAN+U (U = 2.5 eV on Fe)", "starting_structure": "a measured one from the Crystallography Open Database"}, "ground_state": {"method": "r²SCAN+U", "program": "dft", "energy_above_hull_meV_per_atom": 4, "magnetic_order": "antiferromagnetic"}, "run_times": {"this_property": ["HSE06 single point (10 atoms, 50 k-points, spin-polarised): 39 s on 16 vCPUs (AMD EPYC).", "HSE06 DFPT permittivity and Born charges with their ground state, 2 runs (10 atoms, spin-polarised): 11 min (5×5×5 k-mesh) and 17 min (50 k-points) on 16 vCPUs (AMD EPYC).", "Together these used 7.5 vCPU-hours."]}}